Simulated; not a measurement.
{"property": "capture of carriers at a defect's level", "host": "Hf₀.₅Zr₀.₅O₂ in hafnia's polar orthorhombic form, with Hf and Zr in alternate (001) planes", "formula": "HfZrO4", "space_group": "Pc", "defect": "Al on a site of Hf next to C on a site of O", "symbol": "Al_Hf–C_O", "level": "(0/-1)", "lies_on": "site 2 of O's 4 kinds (2 Hf and 1 Zr at a mean 2.11 Å in the crystal)", "method": "Every value is calculated by DFT, and not measured, in our plane-wave PAW DFT code. Each is under its method's name: the screened hybrid HSE06; DD-r²SCAN, which is r²SCAN with a share of 1/ε∞ = 0.205 of unscreened exact exchange; the middle-range hybrid HISS; or plain r²SCAN, whose gap is too narrow. The cell has 144 sites, on r²SCAN's lattice, with one mean-value k-point and smooth cutoffs centred on 510 eV (HSE06 and HISS) and 540 eV (DD-r²SCAN and r²SCAN). Each charge's start came from a search of many sites, shapes and spins in r²SCAN and HSE06, on an earlier build. HSE06 relaxed those starts. To find two states that a downhill path joins, one charge's structure is then given the other charge and relaxed. Each method relaxed both states at those spins, and followed each along the line through the minima, with closed shells kept unpolarised. Lower electronic states were searched for at both minima's structures, and not at the other points. The points take a looser SCF tolerance than the default, which moved a test's energy by under 0.2 meV. Where the carrier leaves its orbital on the defect, the difference of the two curves is extended as a straight line. Levels have Kumagai and Oba's correction (Phys. Rev. B 89, 195205), and count from that method's own band edges. The ions beyond the cell are added, as a second vibration that a point charge displaces, to the relaxation energies, Huang–Rhys factors, light, barriers and cross-sections. Cross-sections follow Alkauskas, Yan and Van de Walle (Phys. Rev. B 90, 075202), on each method's anharmonic curves. All take HSE06's electron–phonon coupling with the bands within 26 meV of the edge, uncorrected for the cell's charge, and a point charge's Sommerfeld factor at HSE06's harmonic mean mass. That analysis is by our own code. There is no spin–orbit coupling, dispersion term, vibrational entropy or narrowing of the gap by vibrations.", "lab_check": {"result": "This kind missed most of the marks that were set before it was compared with measurements. Only its levels passed. The figures are HSE06's, mostly for Si, Ge and GaN, and no gate oxide or silicon nitride was checked.", "levels": "Passed in HSE06 and DD-r²SCAN, and missed in the other two. 55 of 57 were found, and missed by 0.13 eV on average (10% of the gap), and by up to 0.67. DD-r²SCAN's missed by 0.13, HISS's by 0.18 and r²SCAN's by 0.28. Differences within a host missed by 0.14 eV, which is 90% of their mean size, though those over 0.2 eV had the right sign in 93% of pairs. The only three in oxides (Ga₂O₃ and ZnO) were all about 0.4 eV too shallow (34 to 71% of their depth). HSE06's gaps of GaN and AlN are 8% too narrow, and the other hybrids' 5 to 16% too wide. Oxides' gaps may be further off.", "relaxation_energies": "Missed. 20 were too large by 0.17 eV on average (53% of the measured mean), as an offset and not a factor, and the other hybrids' were larger still. In GaN about 0.07 eV of that comes from how the measured ones are defined. Changes within a host were good to 28%, and those over 0.1 eV had the right sign in 96% of pairs. Ten phonon energies were 37% too low, largely as they leave out the ions beyond the cell.", "light": "Missed. All 16 energies were too low, by 0.45 eV on average (17%; DD-r²SCAN's missed by 12% and HISS's by 11%) and by up to 1.3 in ZnO, though changes over 0.2 eV within a host all had the right sign. Ten widths in GaN were within 11% on average, but their order was unreliable.", "cross_sections": "Missed badly. 30 of 44 got a value. The 16 that release under three times their relaxation energy were off by a median factor of 10, and by up to 10⁵. The other 14 were off by a median factor of about 6,000, and by up to 10¹⁰ or more, nearly all too low, as were all 7 at attractive centres.", "barriers": "Missed. The cross-sections' own had a value for only 11, which missed by 0.02 eV on average, or as much as their size. Of the 16 classical barriers on the curves, 8 were under 0.1 eV, and the rest were 0.12 to 2.3 eV. So a high barrier or a small cross-section here doesn't show that the real capture is slow."}, "known_error": "A random sample, of 69 levels of 25 defects, was repeated in HSE06 in a cell about twice as large, at one k-point. In gaps over 2 eV the levels moved by 0.3% of the gap on average, the relaxation energies by 1.5% of their mean and the barriers by 5% of theirs. In narrower gaps those were 1.3%, 7% and 27%, the last mostly in a few cases. Cross-sections typically moved under twofold, but at worst by over 10⁵ (in Ge). By the later, fuller set of those repeats, about one in nine distances between the minima, and one in seven Huang–Rhys factors, moved by 10% or more. Searching 26 crossings in all coordinates changed their barriers by about 20% of their mean, and lowered 5 by over 0.1 eV. In a small cell, VASP's HSE06 repeated 172 sums of the two relaxation energies to 0.3% of their mean in the wider gaps, and to 0.5% in the narrower. In one more it ended in another electronic state, and was 55% higher. A barrier that rests on an extended curve is rough. Searching 61 defects again, with three times the random moves, found a lower state at 7 of their 183 stable charges (4%).", "definitions": "Q is the mass-weighted distance along the straight line from the higher charge's minimum (x = 0) to the lower's (x = 1). A charge's relaxation energy is its energy at the other's structure above its own minimum. Its phonon energy is from the cell's curvature along Q about that minimum, and its Huang–Rhys factor counts the phonons in its relaxation. A barrier on the curves is the least classical energy at which the two states meet, with the carrier at its band's edge. Tunnelling or a crossing off the line can make a real activation energy far lower, and a repulsive centre's field adds to it. Marcus's is (released − λ)²/4λ, for the mean relaxation energy λ, where the two are within twofold. A capture is inverted if it releases more than the final charge's relaxation energy. Light's energies are vertical ones, between the level and that band's edge. They're given where they lie in the gap and both charges keep the carrier on the defect, and don't show that it glows. A width is at half height, for a Gaussian. It takes one vibration along the line for all those in the cell, and so is narrower than they would give wherever soft and stiff ones both take part. A cross-section is for direct capture by many phonons alone, into one final structure, and is the coefficient over √(3kT/m), with the density-of-states mass. It leaves out capture through excited or hydrogen-like states, other vibrations, Auger capture and light, so a real one can be far larger. The carrier is taken to be in its band, though many oxides trap holes by themselves. A host's atom between the sites, with an empty site beside it, has sometimes just swung aside by about 1 Å, with its bonds whole. A small v is a vacancy.", "notes_with_values_in_HSE06_unless_they_name_another_method": ["In this host HSE06 traps a hole with no defect, about 0.35 eV from its band's edge. So a defect binds one only by as much as its level is deeper than that.", "Some of these results are doubtful; see the notes after them."], "band_gap_eV": {"HSE06": 5.62, "DD-r²SCAN": 6.33, "HISS": 6.49, "r²SCAN": 4.47}, "level_above_valence_band_eV": {"HSE06": 4.13, "DD-r²SCAN": 4.6, "HISS": 4.93, "r²SCAN": 3.26}, "distance_between_the_minima_u½Å": {"HSE06": 3.53, "DD-r²SCAN": 3.4, "HISS": 3.4, "r²SCAN": 4.91}, "longest_move_of_an_atom_Å": {"HSE06": 0.36, "DD-r²SCAN": 0.36, "HISS": 0.34, "r²SCAN": 0.5}, "part_of_each_relaxation_energy_from_ions_beyond_the_cell_eV": 0.29, "states": [{"charge": 0, "net_spin_μB": 1, "structure_in_HSE06": "One C lies between the sites, with 1 O at 1.46 Å, 1 Al at 1.93 Å and 1 Zr at 2.31 Å. One Al lies 0.66 Å from a 7-fold site of Hf, with 3 O at 1.77 to 1.85 Å and 1 C at 1.93 Å. A 3-fold site of O is empty, 1.04 Å from the C and 2.37 Å from the Al. Those two atoms are 1.93 Å apart.", "relaxation_energy_eV": {"HSE06": 1.28, "DD-r²SCAN": 1.32, "HISS": 1.37, "r²SCAN": 1.28}, "phonon_energy_meV": {"HSE06": 28, "DD-r²SCAN": 29, "HISS": 30, "r²SCAN": 23}, "Huang_Rhys_factor": {"HSE06": 39.0, "DD-r²SCAN": 39.0, "HISS": 40.0, "r²SCAN": 46.0}}, {"charge": -1, "net_spin_μB": 0, "structure_in_HSE06": "One C lies 0.69 Å from a 3-fold site of O, with 1 O at 1.63 Å, 1 Al at 1.91 Å, 1 Zr at 2.15 Å and 1 Hf at 2.76 Å. One Al lies 0.62 Å from a 7-fold site of Hf, with 3 O at 1.78 to 1.87 Å and 1 C at 1.91 Å. Those two atoms are 1.91 Å apart. Of the host's other atoms, these have drawn together: O–Zr from 3.23 to 2.47 Å.", "relaxation_energy_eV": {"HSE06": 1.11, "DD-r²SCAN": 1.14, "HISS": 1.19, "r²SCAN": 1.07}, "phonon_energy_meV": {"HSE06": 24, "DD-r²SCAN": 26, "HISS": 26, "r²SCAN": 22}, "Huang_Rhys_factor": {"HSE06": 37.0, "DD-r²SCAN": 37.0, "HISS": 38.0, "r²SCAN": 39.0}}], "electron_capture": {"reaction": "Al_Hf–C_O(0) + e⁻ → Al_Hf–C_O(-1)", "centre": "neutral", "energy_released_eV": {"HSE06": 1.49, "DD-r²SCAN": 1.73, "HISS": 1.56, "r²SCAN": 1.21}, "barrier_on_the_curves_eV": {"HSE06": 0.05, "HISS": 0.04, "r²SCAN": 0.01}, "Marcus's_barrier_eV": {"HSE06": 0.02, "DD-r²SCAN": 0.05, "HISS": 0.02, "r²SCAN": 0.0}, "emitted_light_eV": {"HSE06": 0.38, "DD-r²SCAN": 0.58, "HISS": 0.37, "r²SCAN": 0.14}, "absorbed_light_that_frees_the_carrier_eV": {"HSE06": 2.77, "DD-r²SCAN": 3.05, "HISS": 2.93, "r²SCAN": 2.49}, "direct_multiphonon_cross_section_at_300_K_cm²": {"HSE06": 2.9e-16, "DD-r²SCAN": 6.7e-17, "HISS": 3.1e-16}, "its_range_among_the_hybrids_in_decades": 0.7, "in_HSE06": {"coupling_eV_per_u½Å": 0.0049, "coupling_taken_at": "Al_Hf–C_O(-1)", "Sommerfeld_factor_at_300_K": 1.0, "coefficient_at_300_K_cm³_per_s": 2.5e-09, "cross_section_cm²": {"150 K": 3.1e-16, "450 K": 2.9e-16}, "its_activation_energy_near_300_K_eV": 0.0}}, "hole_capture": {"reaction": "Al_Hf–C_O(-1) + h⁺ → Al_Hf–C_O(0)", "centre": "attractive", "energy_released_eV": {"HSE06": 4.13, "DD-r²SCAN": 4.6, "HISS": 4.93, "r²SCAN": 3.26}, "barrier_on_the_curves_eV": {"DD-r²SCAN": "over 2.5", "HISS": "over 2.5"}, "Marcus's_barrier_eV": {"HSE06": 1.81, "DD-r²SCAN": 2.3, "HISS": "over 2.5", "r²SCAN": 0.92}, "emitted_light_eV": {"HSE06": 2.85, "DD-r²SCAN": 3.28, "HISS": 3.56, "r²SCAN": 1.98}, "its_width_at_0_K_eV": {"HSE06": 0.52, "DD-r²SCAN": 0.53, "HISS": 0.54, "r²SCAN": 0.46}, "absorbed_light_that_frees_the_carrier_eV": {"HSE06": 5.24, "DD-r²SCAN": 5.75, "HISS": 6.12, "r²SCAN": 4.33}, "doubts_on_the_cross_section": "In HSE06 the capture releases over three times its relaxation energy, where one vibration gives far too little, and other routes usually take over. An attractive centre often captures much faster through its hydrogen-like states.", "direct_multiphonon_cross_section_at_300_K_cm²": {"HSE06": "under 1e-24", "DD-r²SCAN": "under 1e-24", "HISS": "under 1e-24"}, "in_HSE06": {"coupling_eV_per_u½Å": 0.0025, "coupling_taken_at": "Al_Hf–C_O(0)", "Sommerfeld_factor_at_300_K": 9.0}}, "agreement_between_methods": {"the_level_lies": {"in the gap's upper half": "HSE06, DD-r²SCAN, HISS and r²SCAN"}, "the_lower_barrier_on_the_curves_is": {"the electron's": "HSE06, DD-r²SCAN, HISS and r²SCAN"}, "the_electron's_capture_is": {"inverted": "HSE06, DD-r²SCAN, HISS and r²SCAN"}, "the_hole's_capture_is": {"inverted": "HSE06, DD-r²SCAN, HISS and r²SCAN"}, "range_of_λ_among_the_hybrids_as_percent_of_its_mean": 7}, "atoms_in_HSE06": {"orbital_that_takes_the_carrier": "By Löwdin's projections at x = 0.5 and one k-point, which can make like atoms differ, it has 58% on C1 (mostly p) and 10% on Zr1 (mostly d), and 2% on the half of the atoms that is furthest from the defect.", "bonds_and_near_distances_that_change_most_Å_from_0_to_-1": ["Hf1–C1 3.252 → 2.763", "O1–Zr1 2.783 → 2.467", "O1–C1 1.462 → 1.630", "Zr1–C1 2.310 → 2.146", "O11–Zr1 2.223 → 2.380", "Zr1–O10 2.190 → 2.302"], "columns": "atom | place at x = 0, in Å from the defect's middle | move to x = 1, in Å | moments at x = 0 and 1, in μB | Bader charges likewise", "nearest_atoms": ["C1 | 0.34 0.29 -0.49 | -0.34 0.09 0.07 | 0.60 0.00 | -0.77 -1.30", "Al1 | 0.26 -1.01 0.93 | -0.01 0.03 -0.04 | 0.05 0.00 | 2.50 2.51", "O1 | 1.80 0.29 -0.64 | -0.19 0.12 -0.04 | 0.09 0.00 | -1.27 -1.23", "O2 | -1.09 -1.97 1.55 | 0.00 0.01 -0.01 | 0.00 0.00 | -1.51 -1.51", "O3 | 0.81 -0.01 2.33 | -0.01 -0.02 0.01 | 0.01 0.00 | -1.48 -1.48", "Zr1 | 0.07 1.70 -2.31 | 0.00 -0.08 0.13 | 0.04 0.00 | 2.64 2.56", "Hf1 | -2.43 1.78 0.34 | 0.14 -0.04 -0.02 | 0.02 0.00 | 2.75 2.71", "O5 | -1.29 2.92 -0.97 | 0.00 0.11 -0.01 | 0.01 0.00 | -1.40 -1.40", "O6 | -3.11 0.06 -0.44 | 0.01 -0.02 0.03 | 0.00 0.00 | -1.39 -1.39", "O7 | -1.76 0.71 2.03 | -0.05 0.04 0.11 | 0.01 0.00 | -1.39 -1.38", "O8 | 1.47 -2.41 -1.07 | -0.04 0.04 0.02 | 0.01 0.00 | -1.37 -1.38", "O9 | 0.90 0.06 -3.17 | 0.01 0.02 -0.06 | 0.03 0.00 | -1.35 -1.36", "O10 | -1.07 3.11 -3.53 | 0.00 -0.02 0.00 | 0.00 0.00 | -1.39 -1.40", "O11 | 1.58 2.75 -3.55 | 0.03 0.03 -0.01 | 0.00 0.00 | -1.39 -1.38"]}, "curves_in_HSE06": {"columns": "x | Q in u½Å | the cell's energy in eV above its own minimum, of Al_Hf–C_O(0) | of Al_Hf–C_O(-1). Brackets mark a point that the curve leaves out, as one charge's electrons are changing their state there or before it, and a dash one that wasn't obtained.", "points": ["-1.39 | -4.90 | 2.609 | –", "-1.04 | -3.67 | 1.413 | (3.257)", "-0.70 | -2.48 | 0.617 | 2.312", "-0.36 | -1.28 | 0.156 | 1.505", "0.00 | 0.00 | 0.000 | 0.820", "0.25 | 0.88 | 0.068 | 0.465", "0.50 | 1.77 | 0.263 | 0.209", "0.75 | 2.65 | 0.573 | 0.053", "1.00 | 3.53 | 0.992 | 0.000", "1.41 | 4.97 | 1.919 | 0.156", "1.79 | 6.31 | 3.093 | 0.638", "2.13 | 7.51 | 4.486 | 1.451", "2.44 | 8.62 | 6.168 | 2.665"]}, "host_crystal": {"primitive_cell_Å": ["0.0000 5.0511 0.0000", "-0.0077 0.0000 5.0781", "5.2654 0.0000 -0.0080"], "supercell_matrix": [[-2, 1, -1], [1, -2, -1], [-1, -2, 1]], "nearest_image_Å": 12.5, "means_over_directions_in_r²SCAN": {"optical_permittivity": 4.88, "static_permittivity": 23.6, "mean_longitudinal_optical_phonon_meV": 83}, "masses_of_one_band_and_valley_in_HSE06": {"electron": {"density_of_states": 1.8, "harmonic_mean": 1.8}, "hole": {"density_of_states": 2.5, "harmonic_mean": 1.7}}}, "notes_on_the_results": {"notes_with_values_in_HSE06_unless_they_name_another_method": ["In Al_Hf–C_O(0), C has left its site.", "This Al_Hf–C_O(-1) lies 0.39 eV above the lowest that was found at that charge, and so is metastable. The level between the two charges' lowest states is at 3.73 eV from the valence band's edge.", "Al_Hf–C_O(-1) is never the lowest charge (a negative U), by at least 0.16 eV: 0 and -3 are equal at 3.58 eV from the valence band's edge, though their lowest states and its own aren't all on one kind of site.", "In r²SCAN an atom ended over 0.25 Å from its start, so the values are for another structure than HSE06's."]}, "run_times": ["HSE06 relaxation and search for lower electronic states in our DFT code, 4 runs (144 atoms): 30 to 49 s each on one H100.", "HSE06 in our DFT code: both charges' relaxations, the points of both curves, and the searches for lower electronic states (144 atoms): 205 s on one H100.", "HSE06 relaxation of the perfect supercell, and band edges in the primitive cell, in our DFT code (144 atoms): 24 s on one H200.", "HSE06 electron–phonon couplings with the band edges in our DFT code (144 atoms): 146 s on one H100.", "DD-r²SCAN in our DFT code: both charges' relaxations, the points of both curves, and the searches for lower electronic states (144 atoms): 326 s on one H100.", "DD-r²SCAN relaxation of the perfect supercell, and band edges in the primitive cell, in our DFT code (144 atoms): 24 s on one H200.", "HISS in our DFT code: both charges' relaxations, the points of both curves, and the searches for lower electronic states (144 atoms): 286 s on one H100.", "HISS relaxation of the perfect supercell, and band edges in the primitive cell, in our DFT code (144 atoms): 34 s on one H200.", "r²SCAN in our DFT code: both charges' relaxations, the points of both curves, and the searches for lower electronic states (144 atoms): 1,449 s on 32 vCPUs (AMD EPYC 9755).", "r²SCAN relaxation of the perfect supercell, and band edges in the primitive cell, in our DFT code (144 atoms): 17 s on 32 vCPUs (AMD EPYC)."]}